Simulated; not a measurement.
{"formula": "La2ScAlO6", "space_group": "P2_1/c", "property": "point defect", "of": {"defect": "Mg on Sc's site"}, "method": {"name": "HSE06 supercell at one k-point, with the atoms held where r²SCAN left them after a search in PBEsol, and corrected for its size", "program": "VASP 6.6.1, with our DFT code for the band gap and the permittivities, and pydefect 0.10.1 for the correction", "known_error": "Only two deep acceptors' levels were checked, which were 0.06 and 0.13 eV deeper than measured; it binds localised holes less deeply than our study in r²SCAN, by up to 2 eV in the widest gaps."}, "notes": ["Charges from +1 to −1 were calculated, in a supercell of 80 atoms whose images lie 11.1 Å apart. There, at one mean-value k-point, away from Γ, VASP relaxed ten defect structures with PBEsol, and then, with r²SCAN, the best at each charge that the defect held. A relaxation stops, often at its first step in the second functional, once it is predicted to gain under 4 meV more in the first or 8 meV in the second, and that gain is counted. One that runs out of steps may have up to 50 meV left. The size correction (after Kumagai and Oba) uses a static permittivity of 26 to 30 by axis.", "This Mg has no valence electron left to give once the defect's charge is −1, so at +1 the further holes are on the host's atoms. Only the nearest neighbours are listed, so longer bonds may be left out.", "The remaining notes are on the crystal's structure and ground state.", "The gap in r²SCAN is typically 20 to 30% too narrow, by our tests."], "caution": "Some of these results are doubtful; see the notes after them.", "values": {"host_band_gap_eV": 5.91, "stable_charges": null, "transition_levels": [{"charges": "+1/-1", "above_valence_band_eV": null, "below_conduction_band_eV": null}]}, "structure": {"cell": {"a": 5.555, "b": 5.548, "c": 9.593, "beta": 125.12}, "sites": [["La", "4e", 0.257, 0.0227, 0.7509], ["Sc", "2a", 0, 0, 0], ["Al", "2d", 0.5, 0, 0.5], ["O", "4e", 0.1869, 0.0118, 0.2605], ["O", "4e", 0.2743, 0.7136, 0.0391], ["O", "4e", 0.3273, 0.2322, 0.0394]], "relaxed_in": "r²SCAN", "starting_structure": "a calculated one from the Alexandria database"}, "ground_state": {"method": "r²SCAN", "program": "our DFT code", "energy_above_hull_meV_per_atom": 17, "magnetic_order": "none"}, "notes_on_the_results": {"notes": ["VASP then ran HSE06 on three of the defect's structures and on the perfect cell, with the atoms held. Those are the states that were stable in r²SCAN or might become so, and the hybrid hasn't tested any other charge. The valence-band top is the perfect cell's highest level, moved by r²SCAN's step from its k-point to the true top, and the gap of 5.9 eV is HSE06's by our DFT code.", "As the Fermi level rises through the gap, the defect's charge seems to go from +1 to −1. (+1/−1) isn't settled: at a charge of 0, the study in r²SCAN, with self-interaction taken out, traps its hole, and the hybrid binds it less than that study does, and by under 0.6 eV if at all, on a structure from that study. Whatever that state's energy, the charges +1 and −1 cross 0.60 eV above the valence-band top and 5.31 eV below the conduction-band bottom, so the acceptor level is at least that deep. The charge of +1 may not be stable at all, since the state at a charge of 0 may lie lower.", "Counting from the valence-band top, the study from r²SCAN's energies, in the same gap, has (+1/0) unsettled at 0.33 eV; (0/−1) at 0.72 eV. That study's energy at a charge of 0 isn't plain r²SCAN's, whose self-interaction tends to spread a carrier. The trapped hole's energy is taken from its orbital, as calculated in the same structure without that carrier.", "At a charge of −1, it has 6 O at 2.08 Å, where Sc had 6 O at 2.08 Å. At a charge of +1, it has 6 O at 1.93 to 2.11 Å, where Sc had 6 O at 2.08 Å, and one O atom has moved 1.1 Å off its site, and two O have formed a bond of 1.54 Å.", "At a charge of +1, HSE06 leaves a force of 0.9 eV/Å, net of any in the perfect cell, on an atom, so that state might gain up to some tenths of an eV by relaxing. With self-interaction taken out, the study in r²SCAN traps a hole 0.72 eV from the valence-band top, at a charge of 0. Methods can differ by half an eV or more on such a carrier, even on one structure.", "Much of the conduction-band bottom lies on La, whose 4f levels r²SCAN misplaces, so the defect's levels are less sure than usual.", "These further numbers aren't settled. A state at a charge of 0 isn't counted, since a carrier is bound less than in r²SCAN with its self-interaction taken out. If it is counted, then by HSE06's own states, at +1, 0 and −1, the metastable (0/−1) lies 0.35 eV above the valence-band top.", "HSE06 often makes so wide a gap too narrow, by a few tenths of an eV or, in the widest, by over 2 eV, so levels may lie further from one edge or both than is given, and one just inside the true gap may be missed."]}, "run_times": {"this_property": ["Our DFT code, r²SCAN single point (20 atoms, 36 k-points): 9 s on 4 vCPUs (Intel Xeon).", "Our DFT code, HSE06 single point with band energies (20 atoms, 24 k-points, bands at 4 k-points): 1.7 min on 16 vCPUs (AMD EPYC).", "Our DFT code, r²SCAN single point with band energies (20 atoms, 72 k-points, bands at 4 k-points): 17 s on 4 vCPUs (Intel Xeon).", "Our DFT code, r²SCAN DFPT Γ-point phonons, permittivity and Born charges with their ground state (20 atoms, 36 k-points, further k-points of its own for the field's response): 44 s on 16 vCPUs (AMD EPYC).", "pydefect, finite-size charge corrections, 17 runs: 2 to 4 s each on 4 vCPUs, summing to 43 s.", "Its runs, timed or not, include those on the perfect crystal, and the semilocal search for the defect's structures."]}}